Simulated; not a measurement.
{"formula": "K2Pu2ZrSe6", "space_group": "C2/m", "property": "relaxed structure and formation energy", "method": {"name": "r²SCAN+rVV10", "program": "dft", "known_error": "On compounds of Pa to Cm in our tests, with or without rVV10, it missed over 50 measured formation enthalpies by 0.07 to 0.08 eV per atom and 147 volumes by 2.2% on average."}, "notes": ["A learned potential took the relaxation's first steps, and DFT finished it. No distortion of lower symmetry was looked for, except any that an order of spins or orbitals brings, so the crystal may be unstable against one.", "The values with spin–orbit coupling rest on a further run, with no atom moved and the spins started along c. All the others leave it out. With Pa to Cm we haven't tested the coupling's effect on the formation energy against measurement, and it can differ much between functionals and between programs.", "The hull is built from a list of measured and predicted phases of these elements, in the same method. Most of those were relaxed by a learned potential and then loosely by DFT, which in a few left the potential's cell as it was.", "In our tests the cohesive energies of 22 transition metals missed by 0.4 eV per atom on average, and a compound carries its elements' errors in proportion.", "In our tests the cohesive energies of Th to Cm missed by up to 1 eV per atom.", "The density takes Pu's mass number as 244.", "A label such as Se1 counts that element's sites, in the structure's order.", "The formation energy is relative to bcc K, distorted δ-Pu (not its usual form, antiferromagnetic in r²SCAN+rVV10, unlike the real metal), ω-Zr (lower in r²SCAN+rVV10 than its usual form) and trigonal Se.", "Our list of phases has no other structure of this formula, so none was compared.", "A partly filled 5f shell has several states in r²SCAN, and a calculation can end in one that is up to 0.1 eV per atom above the lowest, with another gap and another ranking of the magnetic orders.", "The moments on plutonium are the spins alone, without the orbital moment, which opposes the spin and is usually as large or larger. The real moments on plutonium, and their order, may be quite different, or they may vanish. With five 5f electrons plutonium's real moment is about 1 μB at most, and with six it is zero, so a larger spin here doesn't mean a larger real moment.", "Plutonium has no stable isotope, so this crystal is radioactive.", "r²SCAN+rVV10 can choose the wrong magnetic order, or give one to a crystal that really has none."], "caution": "Some of these results are doubtful; see the notes after them.", "values": {"formation_energy_eV_per_atom": -1.749, "energy_above_hull_meV_per_atom": 16, "cohesive_energy_eV_per_atom": 4.61, "band_gap_eV": 0.47, "gap_is_direct": false, "least_direct_gap_eV": 0.54, "density_g_per_cm3": 5.55, "volume_Å3_per_atom": 30.77, "magnetic_order": "ferromagnetic", "kind_of_order_is_decided_in_this_method": false, "net_moment_μB_per_formula_unit": 10.0, "formation_energy_with_spin_orbit_eV_per_atom": -1.734, "band_gap_with_spin_orbit_eV": 0.43, "dimensions_of_bonding": 3, "is_polar": false, "nearest_neighbours_Å": {"Zr–Se": 2.72, "Pu–Se": 2.91, "K–Se": 3.26}, "neighbours": {"K": "6 Se (2 at 3.26, 2 at 3.28 and 2 at 3.33 Å) [KSe₆ octahedron, angles 73 to 103°]", "Pu": "6 Se (4 at 2.91 and 2 at 2.92 Å) [PuSe₆ octahedron, angles 81 to 95°]", "Zr": "6 Se at 2.72 Å [ZrSe₆ octahedron]", "Se1": "1 Zr at 2.72 Å, 2 Pu at 2.91 Å and 2 K at 3.26 Å", "Se2": "1 Zr at 2.72 Å, 2 Pu at 2.91 and 2.92 Å and 2 K at 3.28 and 3.33 Å"}, "lowest_mixture_of_other_formulas": [{"formula": "KPuSe2", "space_group": "R-3m", "share_of_atoms": 0.727, "formation_energy_eV_per_atom": -1.837, "structure_is_from": "Alexandria"}, {"formula": "ZrSe2", "space_group": "P-3m1", "share_of_atoms": 0.273, "formation_energy_eV_per_atom": -1.57, "structure_is_from": "the Materials Project"}], "energy_above_that_mixture_meV_per_atom": 16}, "structure": {"cell": {"a": 7.231, "b": 12.281, "c": 8.008, "beta": 107.86}, "sites": [["K", "4g", 0, 0.1714, 0], ["Pu", "4h", 0, 0.3333, 0.5], ["Zr", "2c", 0, 0, 0.5], ["Se", "4i", 0.2415, 0, 0.298], ["Se", "8j", 0.2274, 0.1563, 0.7039]], "relaxed_in": "r²SCAN+rVV10", "before_relaxation": {"source": "a calculated one from the Alexandria database", "space_group": "C2/m", "cell": {"a": 7.155, "b": 12.29, "c": 8.197, "beta": 107.14}, "sites": [["K", "4g", 0, 0.1694, 0], ["Pu", "4h", 0, 0.3334, 0.5], ["Zr", "2c", 0, 0, 0.5], ["Se", "4i", 0.249, 0, 0.3014], ["Se", "8j", 0.2272, 0.1587, 0.6994]]}}, "notes_on_the_results": {"notes": ["Through its 6 Se, Pu shares edges with 3 Pu and 3 Zr. Through its 6 Se, Zr shares edges with 6 Pu. That count leaves out K.", "The magnetic order is undecided, since the lowest states are too close to rank with confidence.", "The band gap is indirect, from Γ to the zone-boundary point k = (0, 1, 0). Both edges of the gap belong to the majority spin. The least direct gap within one spin lies at Γ. r²SCAN puts the filled 5f levels of plutonium too high and the empty ones too low, so the real gap may be much wider than r²SCAN's. Here k is in the reciprocal axes of the conventional cell.", "Spin–orbit coupling changes the gap by at most a third, and on average narrows the direct gaps by under a third of the least one, so the bands are taken not to be inverted by it."]}, "run_times": {"relaxation_and_ground_state": ["The learned potential PET-OMat, first guess at the structure, which DFT may not use (11 atoms): 8 s on 4 vCPUs (AMD EPYC).", "r²SCAN+rVV10 single point, 6 runs (11 atoms, spin-polarised): from 97 s (32 k-points, light settings) to 2.4 min (30 k-points) on 4 vCPUs (Intel Xeon), summing to 11 min.", "r²SCAN+rVV10 single point, 13 runs (spin-polarised): from 21 s (22 atoms, 21 k-points, light settings) to 2.8 min (22 atoms, 96 k-points) on 16 vCPUs (Intel Xeon), summing to 17 min.", "r²SCAN+rVV10 single point, 2 runs (spin-polarised): 20 min (22 atoms, 96 k-points) and 33 min (44 atoms, 48 k-points) on 32 vCPUs (Intel Xeon).", "r²SCAN+rVV10 relaxation (11 atoms, 63 k-points, spin-polarised, 7 steps): 5.0 min on 16 vCPUs (Intel Xeon).", "r²SCAN+rVV10 single point with band energies, 3 runs (11 atoms, spin-polarised): from 64 s (192 k-points, bands at 10 k-points) to 3.2 min (192 k-points, bands at 135 k-points) on 16 vCPUs, summing to 5.5 min.", "r²SCAN+rVV10+SOC single point with band energies, 2 runs (11 atoms, 32 k-points): 7.0 min (bands at 14 k-points) and 10 min (with a search for the band edges over many further k-points) on 16 vCPUs (Intel Xeon).", "Together these used 41 vCPU-hours."]}}